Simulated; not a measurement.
{"formula": "MnSb2O6", "space_group": "P-31m", "property": "altermagnetism and spin splitting", "method": {"name": "r²SCAN+U (U = 1.7 eV on Mn)", "program": "dft", "known_error": "Its classing of a given order agreed with a second analysis for all 137 antiferromagnets in our tests, so it is as sure as the calculated order and structure."}, "notes": ["These values belong to the calculated collinear order, which may well not be the real one, and another order would have others.", "In the calculated order, spins are opposed in all of the Mn–Mn pairs at 4.66 Å and in none at 5.22 Å. The real crystal's pattern can be another.", "The values leave out spin–orbit coupling.", "The remaining notes are on the crystal's structure and ground state.", "A real form can lie above another if it is made at high pressure or temperature. DFT can also misrank two forms, as r²SCAN puts rutile above anatase, and hcp Co above bcc.", "In our tests on oxides of divalent Mn or Ni, the gap in r²SCAN with a U was mostly too narrow, by up to 1.8 eV.", "r²SCAN+U can choose the wrong magnetic order, or give one to a crystal that really has none."], "caution": "The crystal's structure or ground state is in some doubt; see the notes after the results.", "structure": {"cell": {"a": 5.219, "c": 4.66}, "sites": [["Mn", "1a", 0, 0, 0], ["Sb", "2d", "1/3", "2/3", 0.5], ["O", "6k", 0.3576, 0, 0.2698]], "relaxed_in": "r²SCAN+U (U = 1.7 eV on Mn)", "starting_structure": "a measured one from the Crystallography Open Database"}, "values": {"is_altermagnet": false, "largest_spin_moment_within_a_sphere_μB": 4.37}, "measured": ["Measured on Mn(SbO3)2 (P321): ordered moment 4.12 μB (for Mn, 6 K, neutron powder diffraction).", "Measured on MnSb2O6 (P321): ordered moment 4.6 μB (for Mn, at 2.6 K, by neutron diffraction, on a powder)."], "ground_state": {"method": "r²SCAN+U", "program": "dft", "energy_above_hull_meV_per_atom": 27, "magnetic_order": "antiferromagnetic"}, "notes_on_the_results": {"notes": ["It isn't an altermagnet, since a translation takes one spin's atoms to the other's, which makes the two spins' bands the same at every k-point. None of the orders that were searched is one.", "The remaining notes are on the crystal's structure and ground state.", "The crystal lies 27 meV per atom above another structure of this formula, a measured one (COD 1530956) in space group P321.", "In rougher runs, whose k-points may differ, another magnetic order has nearly the lowest one's energy, and a gap in r²SCAN+U that is about 0.3 eV narrower."]}}